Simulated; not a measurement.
{"formula": "Zr5In3", "space_group": "Cmmm", "property": "plasma frequency and Fermi velocity", "method": {"name": "r²SCAN", "program": "The DFT code and BoltzTraP2 26.3.1", "known_error": "In our tests on 28 metals, its plasma frequencies missed the measured ones by 13% in the median and were mostly too high, most of all in the magnets Fe and FeSn, at 1.7 and 2.6 times the measured."}, "notes": ["BoltzTraP2 interpolated the bands from 504 irreducible k-points. The sums over the Fermi surface are at 300 K, without spin–orbit coupling. The plasma frequency is Drude's, unscreened. All electrons are taken to have one mean free path λ, which isn't calculated. Correlations that make electrons heavier are left out."], "caution": "The crystal's structure or ground state is in some doubt; see the notes after the results.", "values": {"plasma_frequency_eV": 2.77, "rms_fermi_velocity_1e5_m_per_s": 2.99, "resistivity_times_mean_free_path_1e-16_ohm_m2": 20.5, "lowest_plasma_frequency_eV": 2.69, "highest_plasma_frequency_eV": 2.82, "resistivity_times_mean_free_path_along_best_axis_1e-16_ohm_m2": 19.0, "resistivity_times_mean_free_path_along_worst_axis_1e-16_ohm_m2": 22.8}, "structure": {"cell": {"a": 8.919, "b": 8.935, "c": 4.471}, "sites": [["Zr", "2a", 0, 0, 0], ["Zr", "4e", 0.25, 0.25, 0], ["Zr", "4j", 0, 0.2407, 0.5], ["In", "2b", 0.5, 0, 0], ["In", "4h", 0.2497, 0, 0.5]], "relaxed_in": "r²SCAN", "starting_structure": "a calculated one from the Alexandria database"}, "ground_state": {"method": "r²SCAN", "program": "dft", "energy_above_hull_meV_per_atom": 58, "magnetic_order": "none"}, "notes_on_the_results": {"notes": ["The plasma frequency is 2.82 eV along b, 2.79 along c and 2.69 along a, with a root mean square of 2.77. On their own k-mesh, these sums have 0.73 states per eV and atom at the Fermi level.", "The resistivity times λ is 19.0 × 10⁻¹⁶ Ω m² along b, 20.0 along c and 22.8 along a, with a harmonic mean of 20.5.", "The remaining notes are on the crystal's structure and ground state.", "The crystal lies 58 meV per atom above another structure of this formula, one built by analogy with a form of Zr₅Al₃, in space group I4/mcm."]}, "run_times": {"this_property": ["r²SCAN single point with band energies (8 atoms, 250 k-points, bands at 84 k-points): 15 s on 4 vCPUs (AMD EPYC).", "r²SCAN single point with band energies, 4 runs (8 atoms, 250 k-points): from 8 s (bands at 197 k-points) to 15 s (bands at 504 k-points) on 16 vCPUs (AMD EPYC), summing to 45 s.", "BoltzTraP2, band interpolation and Boltzmann transport, 3 runs (8 atoms, 6 bands): from 2 s (84 irreducible k-points) to 4 s (504 irreducible k-points) on 4 vCPUs (AMD EPYC), summing to 9 s.", "Together these used 14 vCPU-minutes."]}}